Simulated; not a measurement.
{"material": "amorphous Ca₀.₉Pr₀.₁O₁.₀₅ on GaN", "family": "amorphous insulators on GaN and silicon carbide", "design": {"channel": "GaN", "host": "Ca", "guest": "Pr", "share": 0.1, "nitrogen": 0}, "what": "one periodic stack of partly crystallised Ca₀.₉Pr₀.₁O₁.₀₅ and GaN(0001), with two interfaces", "formula": "Ca50Ga120Pr6H18N120O68", "method": "Quenched from the melt with the learned potential PET-MAD, and partly relaxed in r²SCAN (our DFT code) with the channel's inner planes held. The barriers use this stack's line-up, HSE06 edges for the channel, and dielectric-dependent PBE0 edges for the vibrating glass. The channel is two mirrored halves, whose backs are capped with hydrogen and face each other across a gap.", "check_against_measurements": {"summary": "Barriers for holes were compared with 18 photoemission values from three groups, mostly of simple oxides on GaN. A change of insulator within one group's values was 0.63 eV off, against 1.03 eV for predicting no change, but among the metal oxides alone it was hardly better than predicting no change. Barriers for electrons failed the same check (1.6 eV off, no better than no change), and oxynitrides, the interface's own dipole and the other properties are unchecked.", "properties": {"barrier for holes": {"bar": "missed, with an error in a change of 0.63 eV, where 0.5 was allowed and predicting no change gives 1.03", "least_change_taken_as_resolved": "0.65 eV"}}, "failed": {"barrier for electrons": "an error in a change of 1.63 eV, against a bar of 0.50 and 1.60 for predicting no change"}}, "known_limit": "Against 12 measured cases on GaN and SiC, ten of this method's conduction edges were within about 0.8 eV, as often high as low. MgO's was about 3 eV too low, and that of an oxide of Al and Ti 1.5 eV too high. So a change in the barrier for electrons between insulators was no better than predicting none. Where our DFT code holds a lanthanide's 4f shell in the core, it uses pslibrary's PAW files with an added f projector. That projector was set by agreement with VASP, so a repeat in VASP isn't wholly independent.", "caveats": ["The learned potential treated Pr as La. DFT has Pr with its 4f shell in the core, so the edges leave out any 4f levels.", "By our own rule, a cell is partly crystallised if its cations' strongest Bragg peak is over half a perfect crystal's. Glassy ones have 0.15 to 0.4 of it, and some lie between.", "The hybrid's gaps of these glasses can miss those of real films by about 2 eV either way. Silica's is 9.9 eV against a measured 8.9 (Afanas'ev and Stesmans, 2000), and MgO's barriers on GaN are 2.3 eV for holes and 0.1 for electrons, against a measured 1.2 and 2.8 (Supardan and colleagues, 2019)."], "caution": "Some of these results are doubtful; see the notes after them.", "quench_ps": 13.8, "partly_crystallised": true, "strongest_bragg_peak_of_the_cations": 0.882, "barriers_ev": {"electrons": 1.326, "holes": 0.302}, "r2scan_gap_at_one_k_point_ev": 1.287, "largest_force_left_ev_angstrom": 0.116, "structure_from_learned_potential": {"lattice_angstrom": [[9.567, 5.524, 0.0], [-9.567, 5.524, 0.0], [0.0, 0.0, 50.664]], "sites_fractional": [["Ga", 0.0127, 0.5168, 0.556], ["Ga", 0.1696, 0.8343, 0.5468], ["Ga", 0.017, 0.998, 0.556], ["Ga", 0.1576, 0.3261, 0.556], ["Ga", 0.3501, 0.6646, 0.5559], ["Ga", 0.346, 0.1839, 0.5562], ["Ga", 0.5029, 0.5009, 0.5469], ["Ga", 0.6789, 0.8498, 0.556], ["Ga", 0.4908, 0.9928, 0.5559], ["Ga", 0.6836, 0.3313, 0.556], ["Ga", 0.8239, 0.6595, 0.5558], ["Ga", 0.8362, 0.1675, 0.5469], ["N", 0.1845, 0.6728, 0.5409], ["N", 0.334, 0.0092, 0.5414], ["N", 0.1735, 0.1699, 0.542], ["N", 0.3287, 0.4903, 0.5409], ["N", 0.5068, 0.8364, 0.5419], ["N", 0.5178, 0.3394, 0.5409], ["N", 0.6672, 0.6756, 0.5413], ["N", 0.8513, 0.0059, 0.5409], ["N", 0.6618, 0.1568, 0.5409], ["N", 0.8401, 0.5031, 0.542], ["N", 0.9953, 0.8236, 0.5409], ["N", 0.0008, 0.3425, 0.5413], ["Ga", 0.1687, 0.6653, 0.5021], ["Ga", 0.3354, 0.0032, 0.5022], ["Ga", 0.1675, 0.1671, 0.5035], ["Ga", 0.3308, 0.4987, 0.5022], ["Ga", 0.5009, 0.8338, 0.5034], ["Ga", 0.5022, 0.3322, 0.5022], ["Ga", 0.6686, 0.6698, 0.5022], ["Ga", 0.8353, 0.9986, 0.5021], ["Ga", 0.6642, 0.1654, 0.5021], ["Ga", 0.8341, 0.5003, 0.5034], ["Ga", 0.9975, 0.8321, 0.5021], ["Ga", 0.0021, 0.3365, 0.5023], ["N", 0.0, 0.5, 0.4899], ["N", 0.1667, 0.8333, 0.4899], ["N", 0.0, 0.0, 0.4899], ["N", 0.1667, 0.3333, 0.4899], ["N", 0.3333, 0.6667, 0.4899], ["N", 0.3333, 0.1667, 0.4899], ["N", 0.5, 0.5, 0.4899], ["N", 0.6667, 0.8333, 0.4899], ["N", 0.5, 0.0, 0.4899], ["N", 0.6667, 0.3333, 0.4899], ["N", 0.8333, 0.6667, 0.4899], ["N", 0.8333, 0.1667, 0.4899], ["Ga", 0.0, 0.5, 0.4513], ["Ga", 0.1667, 0.8333, 0.4513], ["Ga", 0.0, 0.0, 0.4513], ["Ga", 0.1667, 0.3333, 0.4513], ["Ga", 0.3333, 0.6667, 0.4513], ["Ga", 0.3333, 0.1667, 0.4513], ["Ga", 0.5, 0.5, 0.4513], ["Ga", 0.6667, 0.8333, 0.4513], ["Ga", 0.5, 0.0, 0.4513], ["Ga", 0.6667, 0.3333, 0.4513], ["Ga", 0.8333, 0.6667, 0.4513], ["Ga", 0.8333, 0.1667, 0.4513], ["N", 0.1667, 0.6667, 0.4386], ["N", 0.3333, 1.0, 0.4386], ["N", 0.1667, 0.1667, 0.4386], ["N", 0.3333, 0.5, 0.4386], ["N", 0.5, 0.8333, 0.4386], ["N", 0.5, 0.3333, 0.4386], ["N", 0.6667, 0.6667, 0.4386], ["N", 0.8333, 1.0, 0.4386], ["N", 0.6667, 0.1667, 0.4386], ["N", 0.8333, 0.5, 0.4386], ["N", 0.0, 0.8333, 0.4386], ["N", 1.0, 0.3333, 0.4386], ["Ga", 0.1667, 0.6667, 0.4], ["Ga", 0.3333, 1.0, 0.4], ["Ga", 0.1667, 0.1667, 0.4], ["Ga", 0.3333, 0.5, 0.4], ["Ga", 0.5, 0.8333, 0.4], ["Ga", 0.5, 0.3333, 0.4], ["Ga", 0.6667, 0.6667, 0.4], ["Ga", 0.8333, 1.0, 0.4], ["Ga", 0.6667, 0.1667, 0.4], ["Ga", 0.8333, 0.5, 0.4], ["Ga", 0.0, 0.8333, 0.4], ["Ga", 1.0, 0.3333, 0.4], ["N", 0.0, 0.5, 0.3874], ["N", 0.1667, 0.8333, 0.3874], ["N", 0.0, 0.0, 0.3874], ["N", 0.1667, 0.3333, 0.3874], ["N", 0.3333, 0.6667, 0.3874], ["N", 0.3333, 0.1667, 0.3874], ["N", 0.5, 0.5, 0.3874], ["N", 0.6667, 0.8333, 0.3874], ["N", 0.5, 0.0, 0.3874], ["N", 0.6667, 0.3333, 0.3874], ["N", 0.8333, 0.6667, 0.3874], ["N", 0.8333, 0.1667, 0.3874], ["Ga", 0.0, 0.5, 0.3487], ["Ga", 0.1667, 0.8333, 0.3487], ["Ga", 0.0, 0.0, 0.3487], ["Ga", 0.1667, 0.3333, 0.3487], ["Ga", 0.3333, 0.6667, 0.3487], ["Ga", 0.3333, 0.1667, 0.3487], ["Ga", 0.5, 0.5, 0.3487], ["Ga", 0.6667, 0.8333, 0.3487], ["Ga", 0.5, 0.0, 0.3487], ["Ga", 0.6667, 0.3333, 0.3487], ["Ga", 0.8333, 0.6667, 0.3487], ["Ga", 0.8333, 0.1667, 0.3487], ["N", 0.1667, 0.6667, 0.3361], ["N", 0.3333, 1.0, 0.3361], ["N", 0.1667, 0.1667, 0.3361], ["N", 0.3333, 0.5, 0.3361], ["N", 0.5, 0.8333, 0.3361], ["N", 0.5, 0.3333, 0.3361], ["N", 0.6667, 0.6667, 0.3361], ["N", 0.8333, 1.0, 0.3361], ["N", 0.6667, 0.1667, 0.3361], ["N", 0.8333, 0.5, 0.3361], ["N", 0.0, 0.8333, 0.3361], ["N", 1.0, 0.3333, 0.3361], ["H", 0.3333, 1.0, 0.316], ["H", 0.1667, 0.1667, 0.316], ["H", 0.3333, 0.5, 0.316], ["H", 0.5, 0.8333, 0.316], ["H", 0.6667, 0.6667, 0.316], ["H", 0.6667, 0.1667, 0.316], ["H", 0.8333, 0.5, 0.316], ["H", 0.0, 0.8333, 0.316], ["H", 1.0, 0.3333, 0.316], ["Ga", 0.9988, 0.4979, 0.9961], ["Ga", 0.1653, 0.8341, 0.0109], ["Ga", 0.0011, 0.008, 0.9979], ["Ga", 0.1775, 0.341, 0.9965], ["Ga", 0.3344, 0.6788, 0.9981], ["Ga", 0.334, 0.1594, 0.9984], ["Ga", 0.5001, 0.5023, 0.0079], ["Ga", 0.6647, 0.8267, 0.9986], ["Ga", 0.507, 0.0024, 0.008], ["Ga", 0.6681, 0.3446, 0.9982], ["Ga", 0.8466, 0.6735, 0.998], ["Ga", 0.8225, 0.1604, 0.9962], ["N", 0.1626, 0.6637, 0.0134], ["N", 0.3373, 0.9995, 0.015], ["N", 0.1729, 0.1719, 0.0113], ["N", 0.3359, 0.512, 0.0126], ["N", 0.5028, 0.8337, 0.0134], ["N", 0.4958, 0.331, 0.0126], ["N", 0.6749, 0.6651, 0.013], ["N", 0.8292, 0.9981, 0.0115], ["N", 0.6667, 0.1768, 0.013], ["N", 0.8374, 0.5027, 0.0118], ["N", 0.0022, 0.8436, 0.0138], ["N", 0.9998, 0.3292, 0.009], ["Ga", 0.1654, 0.6621, 0.0521], ["Ga", 0.3348, 0.0025, 0.0538], ["Ga", 0.1671, 0.1675, 0.05], ["Ga", 0.3307, 0.5005, 0.0517], ["Ga", 0.5003, 0.8307, 0.052], ["Ga", 0.4999, 0.3309, 0.0517], ["Ga", 0.6701, 0.6687, 0.0518], ["Ga", 0.833, 0.0005, 0.0501], ["Ga", 0.6705, 0.1711, 0.0518], ["Ga", 0.8348, 0.5007, 0.0502], ["Ga", 0.9964, 0.8348, 0.0523], ["Ga", 0.9997, 0.3323, 0.0491], ["N", 0.0, 0.5, 0.0639], ["N", 0.1667, 0.8333, 0.0639], ["N", 0.0, 0.0, 0.0639], ["N", 0.1667, 0.3333, 0.0639], ["N", 0.3333, 0.6667, 0.0639], ["N", 0.3333, 0.1667, 0.0639], ["N", 0.5, 0.5, 0.0639], ["N", 0.6667, 0.8333, 0.0639], ["N", 0.5, 0.0, 0.0639], ["N", 0.6667, 0.3333, 0.0639], ["N", 0.8333, 0.6667, 0.0639], ["N", 0.8333, 0.1667, 0.0639], ["Ga", 0.0, 0.5, 0.1025], ["Ga", 0.1667, 0.8333, 0.1025], ["Ga", 0.0, 0.0, 0.1025], ["Ga", 0.1667, 0.3333, 0.1025], ["Ga", 0.3333, 0.6667, 0.1025], ["Ga", 0.3333, 0.1667, 0.1025], ["Ga", 0.5, 0.5, 0.1025], ["Ga", 0.6667, 0.8333, 0.1025], ["Ga", 0.5, 0.0, 0.1025], ["Ga", 0.6667, 0.3333, 0.1025], ["Ga", 0.8333, 0.6667, 0.1025], ["Ga", 0.8333, 0.1667, 0.1025], ["N", 0.1667, 0.6667, 0.1152], ["N", 0.3333, 1.0, 0.1152], ["N", 0.1667, 0.1667, 0.1152], ["N", 0.3333, 0.5, 0.1152], ["N", 0.5, 0.8333, 0.1152], ["N", 0.5, 0.3333, 0.1152], ["N", 0.6667, 0.6667, 0.1152], ["N", 0.8333, 1.0, 0.1152], ["N", 0.6667, 0.1667, 0.1152], ["N", 0.8333, 0.5, 0.1152], ["N", 0.0, 0.8333, 0.1152], ["N", 1.0, 0.3333, 0.1152], ["Ga", 0.1667, 0.6667, 0.1538], ["Ga", 0.3333, 1.0, 0.1538], ["Ga", 0.1667, 0.1667, 0.1538], ["Ga", 0.3333, 0.5, 0.1538], ["Ga", 0.5, 0.8333, 0.1538], ["Ga", 0.5, 0.3333, 0.1538], ["Ga", 0.6667, 0.6667, 0.1538], ["Ga", 0.8333, 1.0, 0.1538], ["Ga", 0.6667, 0.1667, 0.1538], ["Ga", 0.8333, 0.5, 0.1538], ["Ga", 0.0, 0.8333, 0.1538], ["Ga", 1.0, 0.3333, 0.1538], ["N", 0.0, 0.5, 0.1664], ["N", 0.1667, 0.8333, 0.1664], ["N", 0.0, 0.0, 0.1664], ["N", 0.1667, 0.3333, 0.1664], ["N", 0.3333, 0.6667, 0.1664], ["N", 0.3333, 0.1667, 0.1664], ["N", 0.5, 0.5, 0.1664], ["N", 0.6667, 0.8333, 0.1664], ["N", 0.5, 0.0, 0.1664], ["N", 0.6667, 0.3333, 0.1664], ["N", 0.8333, 0.6667, 0.1664], ["N", 0.8333, 0.1667, 0.1664], ["Ga", 0.0, 0.5, 0.2051], ["Ga", 0.1667, 0.8333, 0.2051], ["Ga", 0.0, 0.0, 0.2051], ["Ga", 0.1667, 0.3333, 0.2051], ["Ga", 0.3333, 0.6667, 0.2051], ["Ga", 0.3333, 0.1667, 0.2051], ["Ga", 0.5, 0.5, 0.2051], ["Ga", 0.6667, 0.8333, 0.2051], ["Ga", 0.5, 0.0, 0.2051], ["Ga", 0.6667, 0.3333, 0.2051], ["Ga", 0.8333, 0.6667, 0.2051], ["Ga", 0.8333, 0.1667, 0.2051], ["N", 0.1667, 0.6667, 0.2177], ["N", 0.3333, 1.0, 0.2177], ["N", 0.1667, 0.1667, 0.2177], ["N", 0.3333, 0.5, 0.2177], ["N", 0.5, 0.8333, 0.2177], ["N", 0.5, 0.3333, 0.2177], ["N", 0.6667, 0.6667, 0.2177], ["N", 0.8333, 1.0, 0.2177], ["N", 0.6667, 0.1667, 0.2177], ["N", 0.8333, 0.5, 0.2177], ["N", 0.0, 0.8333, 0.2177], ["N", 1.0, 0.3333, 0.2177], ["H", 0.3333, 1.0, 0.2378], ["H", 0.1667, 0.1667, 0.2378], ["H", 0.3333, 0.5, 0.2378], ["H", 0.5, 0.8333, 0.2378], ["H", 0.6667, 0.6667, 0.2378], ["H", 0.6667, 0.1667, 0.2378], ["H", 0.8333, 0.5, 0.2378], ["H", 0.0, 0.8333, 0.2378], ["H", 1.0, 0.3333, 0.2378], ["O", 0.0576, 0.5877, 0.5899], ["Ca", 0.5208, 0.8413, 0.6135], ["Ca", 0.4197, 0.953, 0.8241], ["O", 0.5337, 0.1795, 0.6935], ["O", 0.3365, 0.1013, 0.9646], ["Ca", 0.8732, 0.8422, 0.77], ["Ca", 0.0843, 0.2899, 0.6666], ["Pr", 0.1468, 0.7762, 0.9493], ["O", 0.7709, 0.9576, 0.8996], ["O", 0.3143, 0.7229, 0.9645], ["Ca", 0.3187, 0.398, 0.8768], ["Ca", 0.4196, 0.6211, 0.8246], ["Ca", 0.3073, 0.7308, 0.7188], ["O", 0.6511, 0.7378, 0.7975], ["O", 0.8658, 0.1825, 0.694], ["Ca", 0.9827, 0.0681, 0.7187], ["Ca", 0.1875, 0.175, 0.6138], ["Pr", 0.2058, 0.1835, 0.7766], ["Ca", 0.4558, 0.303, 0.8284], ["Pr", 0.6507, 0.0858, 0.8766], ["Ca", 0.5315, 0.8381, 0.7707], ["O", 0.4252, 0.6254, 0.7435], ["O", 0.859, 0.8458, 0.8496], ["O", 0.099, 0.2963, 0.5906], ["O", 0.2333, 0.8802, 0.8532], ["O", 0.3959, 0.6349, 0.5895], ["O", 0.6346, 0.7236, 0.641], ["O", 0.315, 0.4064, 0.6408], ["O", 0.5422, 0.8643, 0.8526], ["O", 0.5312, 0.5096, 0.6931], ["Ca", 0.0941, 0.9317, 0.8284], ["Ca", 0.8622, 0.181, 0.6136], ["O", 0.7232, 0.9192, 0.5899], ["O", 0.9974, 0.3932, 0.7939], ["O", 0.884, 0.1531, 0.8518], ["O", 0.5378, 0.5286, 0.8502], ["Ca", 0.2016, 0.1763, 0.9432], ["Ca", 0.3275, 0.0818, 0.8774], ["O", 0.6457, 0.0496, 0.7941], ["Ca", 0.8562, 0.8418, 0.6132], ["Ca", 0.0795, 0.323, 0.829], ["O", 0.6476, 0.0731, 0.6408], ["O", 0.4315, 0.962, 0.5905], ["O", 0.6529, 0.3595, 0.9626], ["Ca", 0.5289, 0.511, 0.6138], ["O", 0.6307, 0.7691, 0.9648], ["Ca", 0.7538, 0.293, 0.6656], ["O", 0.5178, 0.1549, 0.8502], ["O", 0.5314, 0.8483, 0.6921], ["Pr", 0.7636, 0.9648, 0.8231], ["Ca", 0.6503, 0.4095, 0.7204], ["Ca", 0.5553, 0.1928, 0.7765], ["O", 0.7355, 0.1073, 0.9641], ["Ca", 0.9884, 0.062, 0.8769], ["Ca", 0.5273, 0.5691, 0.9425], ["Ca", 0.203, 0.8358, 0.7738], ["Ca", 0.5378, 0.516, 0.7713], ["O", 0.8673, 0.8459, 0.6917], ["Ca", 0.1933, 0.8444, 0.6132], ["O", 0.1991, 0.1815, 0.9005], ["Ca", 0.7525, 0.6236, 0.6664], ["O", 0.3203, 0.0619, 0.7954], ["O", 0.9143, 0.7029, 0.9645], ["Ca", 0.8551, 0.5099, 0.6134], ["Ca", 0.7925, 0.9578, 0.9432], ["O", 0.4235, 0.9517, 0.7429], ["Ca", 0.4189, 0.619, 0.6663], ["Ca", 0.0866, 0.9519, 0.6666], ["Ca", 0.2081, 0.5237, 0.7736], ["Ca", 0.9777, 0.7305, 0.7198], ["Ca", 0.5218, 0.1744, 0.6135], ["O", 0.2999, 0.053, 0.6405], ["O", 0.1951, 0.5108, 0.693], ["O", 0.1481, 0.6809, 0.9134], ["Ca", 0.8857, 0.5115, 0.7787], ["O", 0.9701, 0.0623, 0.7948], ["Pr", 0.648, 0.7191, 0.8835], ["O", 0.3368, 0.7452, 0.7959], ["O", 0.7291, 0.3019, 0.5896], ["Ca", 0.754, 0.9547, 0.665], ["O", 0.0956, 0.2834, 0.7448], ["Ca", 0.1896, 0.5091, 0.6134], ["O", 0.9799, 0.7364, 0.6403], ["O", 0.1994, 0.178, 0.6924], ["Ca", 0.2163, 0.5344, 0.9356], ["O", 0.4978, 0.0747, 0.9069], ["O", 0.3216, 0.4141, 0.7959], ["O", 0.0923, 0.6263, 0.746], ["O", 0.0016, 0.0264, 0.9625], ["O", 0.8668, 0.5119, 0.6933], ["O", 0.9678, 0.7421, 0.7972], ["O", 0.6986, 0.6092, 0.9154], ["O", 0.249, 0.3814, 0.9626], ["Ca", 0.8173, 0.5226, 0.9375], ["Ca", 0.751, 0.6352, 0.823], ["Ca", 0.3113, 0.4027, 0.7195], ["O", 0.9648, 0.0733, 0.6403], ["Ca", 0.3104, 0.0666, 0.7202], ["O", 0.0632, 0.9681, 0.5895], ["O", 0.3904, 0.2544, 0.59], ["O", 0.093, 0.961, 0.7454], ["O", 0.7548, 0.6301, 0.7433], ["O", 0.7645, 0.6293, 0.5905], ["Ca", 0.4196, 0.2932, 0.667], ["Ca", 0.2565, 0.7088, 0.8729], ["Ca", 0.0846, 0.6243, 0.666], ["O", 0.0206, 0.5225, 0.9603], ["Pr", 0.6438, 0.0667, 0.7194], ["O", 0.1964, 0.8431, 0.6933], ["O", 0.9666, 0.3905, 0.6408], ["O", 0.2984, 0.7362, 0.6405], ["O", 0.7562, 0.2898, 0.7459], ["Ca", 0.8775, 0.1911, 0.7722], ["O", 0.4059, 0.5745, 0.9085], ["O", 0.421, 0.2914, 0.7463], ["Ca", 0.55, 0.1354, 0.9478], ["O", 0.2164, 0.177, 0.845], ["Ca", 0.4109, 0.9511, 0.6656], ["Ca", 0.9827, 0.4083, 0.7197], ["Ca", 0.6459, 0.7312, 0.7182], ["O", 0.2342, 0.5121, 0.8531], ["O", 0.6344, 0.4043, 0.6407], ["O", 0.6438, 0.4196, 0.7974], ["O", 0.7557, 0.9538, 0.7421]]}, "structure_after_r2scan": {"lattice_angstrom": [[9.567, 5.524, 0.0], [-9.567, 5.524, 0.0], [0.0, 0.0, 50.664]], "sites_fractional": [["Ga", 0.0046, 0.5132, 0.5559], ["Ga", 0.1667, 0.8331, 0.5478], ["Ga", 0.0079, 0.993, 0.5561], ["Ga", 0.1515, 0.3223, 0.5561], ["Ga", 0.3412, 0.6596, 0.5561], ["Ga", 0.3379, 0.1799, 0.5561], ["Ga", 0.5, 0.4997, 0.5479], ["Ga", 0.6711, 0.8463, 0.556], ["Ga", 0.4847, 0.9889, 0.556], ["Ga", 0.6744, 0.3262, 0.556], ["Ga", 0.8179, 0.6556, 0.5559], ["Ga", 0.8333, 0.1664, 0.5478], ["N", 0.1777, 0.6696, 0.5411], ["N", 0.3298, 0.0076, 0.541], ["N", 0.1659, 0.165, 0.5419], ["N", 0.3248, 0.4869, 0.5411], ["N", 0.4992, 0.8316, 0.5419], ["N", 0.5109, 0.3362, 0.5412], ["N", 0.6631, 0.6741, 0.541], ["N", 0.8443, 0.0029, 0.5412], ["N", 0.6581, 0.1535, 0.541], ["N", 0.8325, 0.4982, 0.5419], ["N", 0.9914, 0.8203, 0.541], ["N", 0.9965, 0.3408, 0.541], ["Ga", 0.1683, 0.6654, 0.5025], ["Ga", 0.3347, 0.0029, 0.5025], ["Ga", 0.1666, 0.1665, 0.5036], ["Ga", 0.3305, 0.4982, 0.5025], ["Ga", 0.4999, 0.8332, 0.5036], ["Ga", 0.5016, 0.3321, 0.5025], ["Ga", 0.6679, 0.6695, 0.5025], ["Ga", 0.8349, 0.9987, 0.5025], ["Ga", 0.6638, 0.1649, 0.5025], ["Ga", 0.8333, 0.4998, 0.5036], ["Ga", 0.9972, 0.8316, 0.5025], ["Ga", 0.0013, 0.3362, 0.5025], ["N", 0.0, 0.5, 0.4899], ["N", 0.1667, 0.8333, 0.4899], ["N", 0.0, 0.0, 0.4899], ["N", 0.1667, 0.3333, 0.4899], ["N", 0.3333, 0.6667, 0.4899], ["N", 0.3333, 0.1667, 0.4899], ["N", 0.5, 0.5, 0.4899], ["N", 0.6667, 0.8333, 0.4899], ["N", 0.5, 0.0, 0.4899], ["N", 0.6667, 0.3333, 0.4899], ["N", 0.8333, 0.6667, 0.4899], ["N", 0.8333, 0.1667, 0.4899], ["Ga", 0.0, 0.5, 0.4513], ["Ga", 0.1667, 0.8333, 0.4513], ["Ga", 0.0, 0.0, 0.4513], ["Ga", 0.1667, 0.3333, 0.4513], ["Ga", 0.3333, 0.6667, 0.4513], ["Ga", 0.3333, 0.1667, 0.4513], ["Ga", 0.5, 0.5, 0.4513], ["Ga", 0.6667, 0.8333, 0.4513], ["Ga", 0.5, 0.0, 0.4513], ["Ga", 0.6667, 0.3333, 0.4513], ["Ga", 0.8333, 0.6667, 0.4513], ["Ga", 0.8333, 0.1667, 0.4513], ["N", 0.1667, 0.6667, 0.4386], ["N", 0.3333, 1.0, 0.4386], ["N", 0.1667, 0.1667, 0.4386], ["N", 0.3333, 0.5, 0.4386], ["N", 0.5, 0.8333, 0.4386], ["N", 0.5, 0.3333, 0.4386], ["N", 0.6667, 0.6667, 0.4386], ["N", 0.8333, 1.0, 0.4386], ["N", 0.6667, 0.1667, 0.4386], ["N", 0.8333, 0.5, 0.4386], ["N", 0.0, 0.8333, 0.4386], ["N", 1.0, 0.3333, 0.4386], ["Ga", 0.1667, 0.6667, 0.4], ["Ga", 0.3333, 1.0, 0.4], ["Ga", 0.1667, 0.1667, 0.4], ["Ga", 0.3333, 0.5, 0.4], ["Ga", 0.5, 0.8333, 0.4], ["Ga", 0.5, 0.3333, 0.4], ["Ga", 0.6667, 0.6667, 0.4], ["Ga", 0.8333, 1.0, 0.4], ["Ga", 0.6667, 0.1667, 0.4], ["Ga", 0.8333, 0.5, 0.4], ["Ga", 0.0, 0.8333, 0.4], ["Ga", 1.0, 0.3333, 0.4], ["N", 0.0, 0.5, 0.3874], ["N", 0.1667, 0.8333, 0.3874], ["N", 0.0, 0.0, 0.3874], ["N", 0.1667, 0.3333, 0.3874], ["N", 0.3333, 0.6667, 0.3874], ["N", 0.3333, 0.1667, 0.3874], ["N", 0.5, 0.5, 0.3874], ["N", 0.6667, 0.8333, 0.3874], ["N", 0.5, 0.0, 0.3874], ["N", 0.6667, 0.3333, 0.3874], ["N", 0.8333, 0.6667, 0.3874], ["N", 0.8333, 0.1667, 0.3874], ["Ga", 0.0, 0.5, 0.3487], ["Ga", 0.1667, 0.8333, 0.3487], ["Ga", 0.0, 0.0, 0.3487], ["Ga", 0.1667, 0.3333, 0.3487], ["Ga", 0.3333, 0.6667, 0.3487], ["Ga", 0.3333, 0.1667, 0.3487], ["Ga", 0.5, 0.5, 0.3487], ["Ga", 0.6667, 0.8333, 0.3487], ["Ga", 0.5, 0.0, 0.3487], ["Ga", 0.6667, 0.3333, 0.3487], ["Ga", 0.8333, 0.6667, 0.3487], ["Ga", 0.8333, 0.1667, 0.3487], ["N", 0.1667, 0.6667, 0.3361], ["N", 0.3333, 1.0, 0.3361], ["N", 0.1667, 0.1667, 0.3361], ["N", 0.3333, 0.5, 0.3361], ["N", 0.5, 0.8333, 0.3361], ["N", 0.5, 0.3333, 0.3361], ["N", 0.6667, 0.6667, 0.3361], ["N", 0.8333, 1.0, 0.3361], ["N", 0.6667, 0.1667, 0.3361], ["N", 0.8333, 0.5, 0.3361], ["N", 0.0, 0.8333, 0.3361], ["N", 1.0, 0.3333, 0.3361], ["H", 0.3333, 1.0, 0.316], ["H", 0.1667, 0.1667, 0.316], ["H", 0.3333, 0.5, 0.316], ["H", 0.5, 0.8333, 0.316], ["H", 0.6667, 0.6667, 0.316], ["H", 0.6667, 0.1667, 0.316], ["H", 0.8333, 0.5, 0.316], ["H", 0.0, 0.8333, 0.316], ["H", 1.0, 0.3333, 0.316], ["Ga", 0.997, 0.4967, 0.9963], ["Ga", 0.1705, 0.8378, 0.0093], ["Ga", 0.9923, 0.0055, 0.998], ["Ga", 0.1749, 0.3381, 0.9966], ["Ga", 0.3334, 0.6777, 0.9976], ["Ga", 0.3294, 0.1571, 0.998], ["Ga", 0.5014, 0.505, 0.0066], ["Ga", 0.656, 0.8151, 0.9997], ["Ga", 0.5248, 0.0044, 0.001], ["Ga", 0.6665, 0.3429, 0.9981], ["Ga", 0.8486, 0.6743, 0.9979], ["Ga", 0.8131, 0.1525, 0.9988], ["N", 0.1617, 0.6638, 0.013], ["N", 0.3469, 0.0006, 0.0128], ["N", 0.1675, 0.1679, 0.0112], ["N", 0.3341, 0.5096, 0.0123], ["N", 0.4997, 0.8305, 0.0135], ["N", 0.493, 0.3308, 0.0119], ["N", 0.6772, 0.6627, 0.014], ["N", 0.8207, 0.9914, 0.0124], ["N", 0.6693, 0.1818, 0.0144], ["N", 0.8364, 0.5027, 0.0117], ["N", 0.0049, 0.8453, 0.0134], ["N", 0.9962, 0.3254, 0.0088], ["Ga", 0.1655, 0.6629, 0.0516], ["Ga", 0.3383, 0.0031, 0.0518], ["Ga", 0.1664, 0.1669, 0.0499], ["Ga", 0.3311, 0.5009, 0.0512], ["Ga", 0.4997, 0.8326, 0.0513], ["Ga", 0.4997, 0.3312, 0.0511], ["Ga", 0.67, 0.668, 0.052], ["Ga", 0.8316, 0.9992, 0.0506], ["Ga", 0.6679, 0.1695, 0.0518], ["Ga", 0.8339, 0.5003, 0.05], ["Ga", 0.9973, 0.8348, 0.0518], ["Ga", 0.9987, 0.3316, 0.0491], ["N", 0.0, 0.5, 0.0639], ["N", 0.1667, 0.8333, 0.0639], ["N", 0.0, 0.0, 0.0639], ["N", 0.1667, 0.3333, 0.0639], ["N", 0.3333, 0.6667, 0.0639], ["N", 0.3333, 0.1667, 0.0639], ["N", 0.5, 0.5, 0.0639], ["N", 0.6667, 0.8333, 0.0639], ["N", 0.5, 0.0, 0.0639], ["N", 0.6667, 0.3333, 0.0639], ["N", 0.8333, 0.6667, 0.0639], ["N", 0.8333, 0.1667, 0.0639], ["Ga", 0.0, 0.5, 0.1025], ["Ga", 0.1667, 0.8333, 0.1025], ["Ga", 0.0, 0.0, 0.1025], ["Ga", 0.1667, 0.3333, 0.1025], ["Ga", 0.3333, 0.6667, 0.1025], ["Ga", 0.3333, 0.1667, 0.1025], ["Ga", 0.5, 0.5, 0.1025], ["Ga", 0.6667, 0.8333, 0.1025], ["Ga", 0.5, 0.0, 0.1025], ["Ga", 0.6667, 0.3333, 0.1025], ["Ga", 0.8333, 0.6667, 0.1025], ["Ga", 0.8333, 0.1667, 0.1025], ["N", 0.1667, 0.6667, 0.1152], ["N", 0.3333, 1.0, 0.1152], ["N", 0.1667, 0.1667, 0.1152], ["N", 0.3333, 0.5, 0.1152], ["N", 0.5, 0.8333, 0.1152], ["N", 0.5, 0.3333, 0.1152], ["N", 0.6667, 0.6667, 0.1152], ["N", 0.8333, 1.0, 0.1152], ["N", 0.6667, 0.1667, 0.1152], ["N", 0.8333, 0.5, 0.1152], ["N", 0.0, 0.8333, 0.1152], ["N", 1.0, 0.3333, 0.1152], ["Ga", 0.1667, 0.6667, 0.1538], ["Ga", 0.3333, 1.0, 0.1538], ["Ga", 0.1667, 0.1667, 0.1538], ["Ga", 0.3333, 0.5, 0.1538], ["Ga", 0.5, 0.8333, 0.1538], ["Ga", 0.5, 0.3333, 0.1538], ["Ga", 0.6667, 0.6667, 0.1538], ["Ga", 0.8333, 1.0, 0.1538], ["Ga", 0.6667, 0.1667, 0.1538], ["Ga", 0.8333, 0.5, 0.1538], ["Ga", 0.0, 0.8333, 0.1538], ["Ga", 1.0, 0.3333, 0.1538], ["N", 0.0, 0.5, 0.1664], ["N", 0.1667, 0.8333, 0.1664], ["N", 0.0, 0.0, 0.1664], ["N", 0.1667, 0.3333, 0.1664], ["N", 0.3333, 0.6667, 0.1664], ["N", 0.3333, 0.1667, 0.1664], ["N", 0.5, 0.5, 0.1664], ["N", 0.6667, 0.8333, 0.1664], ["N", 0.5, 0.0, 0.1664], ["N", 0.6667, 0.3333, 0.1664], ["N", 0.8333, 0.6667, 0.1664], ["N", 0.8333, 0.1667, 0.1664], ["Ga", 0.0, 0.5, 0.2051], ["Ga", 0.1667, 0.8333, 0.2051], ["Ga", 0.0, 0.0, 0.2051], ["Ga", 0.1667, 0.3333, 0.2051], ["Ga", 0.3333, 0.6667, 0.2051], ["Ga", 0.3333, 0.1667, 0.2051], ["Ga", 0.5, 0.5, 0.2051], ["Ga", 0.6667, 0.8333, 0.2051], ["Ga", 0.5, 0.0, 0.2051], ["Ga", 0.6667, 0.3333, 0.2051], ["Ga", 0.8333, 0.6667, 0.2051], ["Ga", 0.8333, 0.1667, 0.2051], ["N", 0.1667, 0.6667, 0.2177], ["N", 0.3333, 1.0, 0.2177], ["N", 0.1667, 0.1667, 0.2177], ["N", 0.3333, 0.5, 0.2177], ["N", 0.5, 0.8333, 0.2177], ["N", 0.5, 0.3333, 0.2177], ["N", 0.6667, 0.6667, 0.2177], ["N", 0.8333, 1.0, 0.2177], ["N", 0.6667, 0.1667, 0.2177], ["N", 0.8333, 0.5, 0.2177], ["N", 0.0, 0.8333, 0.2177], ["N", 1.0, 0.3333, 0.2177], ["H", 0.3333, 1.0, 0.2378], ["H", 0.1667, 0.1667, 0.2378], ["H", 0.3333, 0.5, 0.2378], ["H", 0.5, 0.8333, 0.2378], ["H", 0.6667, 0.6667, 0.2378], ["H", 0.6667, 0.1667, 0.2378], ["H", 0.8333, 0.5, 0.2378], ["H", 0.0, 0.8333, 0.2378], ["H", 1.0, 0.3333, 0.2378], ["O", 0.0371, 0.5789, 0.59], ["Ca", 0.4959, 0.8269, 0.614], ["Ca", 0.3723, 0.926, 0.8236], ["O", 0.4962, 0.1564, 0.6931], ["O", 0.3107, 0.0964, 0.9635], ["Ca", 0.8285, 0.8165, 0.7703], ["Ca", 0.0482, 0.2684, 0.6671], ["Pr", 0.1446, 0.77, 0.9478], ["O", 0.7152, 0.9256, 0.9011], ["O", 0.3087, 0.7163, 0.9636], ["Ca", 0.2713, 0.3641, 0.8759], ["Ca", 0.3727, 0.5919, 0.8247], ["Ca", 0.2667, 0.7072, 0.7194], ["O", 0.6051, 0.7111, 0.7977], ["O", 0.8261, 0.1589, 0.6935], ["Ca", 0.9427, 0.0447, 0.7194], ["Ca", 0.1624, 0.1597, 0.6143], ["Pr", 0.1629, 0.1599, 0.7773], ["Ca", 0.4128, 0.2736, 0.8284], ["Pr", 0.594, 0.0392, 0.876], ["Ca", 0.4855, 0.8114, 0.7708], ["O", 0.3839, 0.601, 0.7434], ["O", 0.8066, 0.8156, 0.8507], ["O", 0.0809, 0.2843, 0.5898], ["O", 0.1849, 0.8539, 0.8529], ["O", 0.3722, 0.6222, 0.5899], ["O", 0.6021, 0.7045, 0.6407], ["O", 0.2821, 0.3865, 0.6407], ["O", 0.4892, 0.8296, 0.8523], ["O", 0.4938, 0.4877, 0.693], ["Ca", 0.0463, 0.9076, 0.8287], ["Ca", 0.8279, 0.1581, 0.6147], ["O", 0.7033, 0.9107, 0.5901], ["O", 0.9506, 0.3651, 0.7941], ["O", 0.8269, 0.1207, 0.8535], ["O", 0.4927, 0.5018, 0.8502], ["Ca", 0.1637, 0.1581, 0.943], ["Ca", 0.2803, 0.0518, 0.8775], ["O", 0.5982, 0.0197, 0.7946], ["Ca", 0.8295, 0.826, 0.6138], ["Ca", 0.0263, 0.2907, 0.8297], ["O", 0.6165, 0.0537, 0.6403], ["O", 0.4137, 0.9505, 0.5897], ["O", 0.6474, 0.3531, 0.9623], ["Ca", 0.4946, 0.4897, 0.6149], ["O", 0.6045, 0.7312, 0.9672], ["Ca", 0.7199, 0.2726, 0.6662], ["O", 0.4698, 0.1229, 0.8503], ["O", 0.495, 0.827, 0.6919], ["Pr", 0.7156, 0.9348, 0.8228], ["Ca", 0.6098, 0.3851, 0.7208], ["Ca", 0.5093, 0.163, 0.7761], ["O", 0.6561, 0.051, 0.9711], ["Ca", 0.9306, 0.0282, 0.8782], ["Ca", 0.4983, 0.5312, 0.9424], ["Ca", 0.1535, 0.8072, 0.7743], ["Ca", 0.4933, 0.4899, 0.7715], ["O", 0.8292, 0.8231, 0.6917], ["Ca", 0.1595, 0.8231, 0.6144], ["O", 0.147, 0.1472, 0.9007], ["Ca", 0.716, 0.6014, 0.6669], ["O", 0.2748, 0.0365, 0.7956], ["O", 0.9157, 0.7078, 0.9641], ["Ca", 0.8296, 0.494, 0.6138], ["Ca", 0.743, 0.9244, 0.9441], ["O", 0.3837, 0.9293, 0.7432], ["Ca", 0.3838, 0.5991, 0.6669], ["Ca", 0.0513, 0.9323, 0.6673], ["Ca", 0.1615, 0.4956, 0.7739], ["Ca", 0.9364, 0.7063, 0.72], ["Ca", 0.4956, 0.1591, 0.614], ["O", 0.2684, 0.036, 0.6404], ["O", 0.1569, 0.4888, 0.693], ["O", 0.1193, 0.6564, 0.9122], ["Ca", 0.8379, 0.4828, 0.7795], ["O", 0.9238, 0.0358, 0.796], ["Pr", 0.6024, 0.6856, 0.8836], ["O", 0.2887, 0.717, 0.7959], ["O", 0.7058, 0.2886, 0.5899], ["Ca", 0.7203, 0.934, 0.6659], ["O", 0.0525, 0.2585, 0.7449], ["Ca", 0.1623, 0.4934, 0.6139], ["O", 0.948, 0.7173, 0.6402], ["O", 0.1608, 0.1553, 0.6924], ["Ca", 0.2001, 0.5214, 0.9354], ["O", 0.4421, 0.0395, 0.9076], ["O", 0.2784, 0.3894, 0.7957], ["O", 0.0496, 0.6008, 0.746], ["O", 0.9611, 0.0279, 0.9635], ["O", 0.8282, 0.4889, 0.6933], ["O", 0.9223, 0.7159, 0.7975], ["O", 0.6737, 0.5884, 0.9157], ["O", 0.2387, 0.3715, 0.9622], ["Ca", 0.8114, 0.5258, 0.9369], ["Ca", 0.7034, 0.6075, 0.8232], ["Ca", 0.2701, 0.378, 0.72], ["O", 0.933, 0.0519, 0.6404], ["Ca", 0.2687, 0.0422, 0.7211], ["O", 0.0394, 0.9552, 0.5899], ["O", 0.3701, 0.2452, 0.5902], ["O", 0.0491, 0.9354, 0.7456], ["O", 0.7125, 0.605, 0.7434], ["O", 0.7468, 0.6173, 0.5897], ["Ca", 0.3843, 0.2704, 0.6677], ["Ca", 0.2044, 0.6791, 0.8707], ["Ca", 0.0502, 0.6029, 0.6668], ["O", 0.0125, 0.5154, 0.9606], ["Pr", 0.6035, 0.043, 0.7195], ["O", 0.1585, 0.8209, 0.6932], ["O", 0.9352, 0.3721, 0.6405], ["O", 0.2659, 0.7171, 0.6406], ["O", 0.712, 0.2617, 0.746], ["Ca", 0.8314, 0.1624, 0.7724], ["O", 0.3783, 0.5421, 0.9084], ["O", 0.3757, 0.2646, 0.7463], ["Ca", 0.5144, 0.1309, 0.9457], ["O", 0.1749, 0.1558, 0.8447], ["Ca", 0.3748, 0.931, 0.6663], ["Ca", 0.9419, 0.3839, 0.7203], ["Ca", 0.605, 0.7078, 0.7187], ["O", 0.1851, 0.4796, 0.8533], ["O", 0.602, 0.3843, 0.6407], ["O", 0.6001, 0.3932, 0.7973], ["O", 0.7148, 0.9308, 0.7425]]}, "definitions": "The barrier for holes is the channel's valence edge less the insulator's, and that for electrons is the insulator's conduction edge less the channel's. By our own rule, the glass's valence edge passes over one filled level for every 20 anions, which in oxides usually puts it 0.2 to 0.7 eV under the highest, and with nitrogen can put it further. Its conduction edge passes over up to as many empty levels that are spread over fewer than ten atoms.", "notes_on_the_results": {"caveats": ["Half or more of this design's stacks partly crystallised, so its mean barriers aren't those of a wholly amorphous insulator."]}, "run_times": ["r²SCAN and HSE06 on the channel's crystal in our DFT code (4 atoms): 11 s on 16 vCPUs (Intel Xeon).", "melt, quench and vibrations of the glass with PET-MAD, 6 runs (115 atoms): 1,529 to 2,124 s each on 4 vCPUs (AMD EPYC).", "r²SCAN relaxation of the glass in our DFT code, 6 runs (115 atoms): 325 to 886 s each on 16 vCPUs (Intel Xeon).", "levels of the glass in our DFT code, once with HSE06 and twice with dielectric-dependent PBE0, 6 runs (115 atoms): 472 to 1,372 s each on 16 vCPUs (Intel Xeon).", "melt and quench of the insulator on the channel with PET-MAD, 10 runs (292 atoms): 1,113 to 1,655 s each on 16 vCPUs (AMD EPYC).", "r²SCAN relaxation of the stack in our DFT code, 10 runs (382 atoms): 579 to 1,709 s each on 16 vCPUs (Intel Xeon)."]}